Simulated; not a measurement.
{"formula": "Sc2Se3", "space_group": "P2_1/m", "property": "orbital make-up of the electronic states", "method": {"name": "r²SCAN+rVV10, with Löwdin's projections of the states", "program": "our DFT code", "known_error": "In our tests on 61 crystals, our DFT code and VASP agreed within 0.05 eV on a centre and 1 point on a share nine times in ten, but another choice of orbitals often changes a share by 10 to 60% of itself, and typically moves a centre by 0.1 eV, or by 0.3 for an early metal's d and 0.7 for a metal's p."}, "notes": ["Our DFT code projects the states on free atoms' orbitals, made orthogonal by Löwdin's method, and our own script averages over energy, so counts and shares are approximate.", "A shell's centre is the mean energy of the middle 80% of its filled states, over all its element's atoms, and its marks are the means around their 10% and 90% points. Its count includes its share of the bonds, so a formally empty shell has one too.", "Energies are from the valence-band top, and states are counted down to −17 eV. A shell may have gaps between its marks, so its centre is a mean and needn't be a level. Weight in a distant band can pull a mark far out, and the centre too.", "The shares of the highest filled and the lowest empty state are means over any states that are degenerate with them. Those within 0.3 eV can differ, since a flatter band nearby can outweigh that state.", "The rest of the states lies in shells that aren't named, such as most elements' outer s, or in no orbital, as between the atoms. Most metals' empty p shells aren't projected on, so their neighbours' counts and shares take in part of that weight.", "The d shell of Sc is wide enough to take in part of the neighbours' states, so its weight in the filled states can be too high.", "These states are calculated without spin–orbit coupling, which would split Se 4p.", "The remaining notes are on the crystal's structure and ground state.", "The gap in r²SCAN+rVV10 is typically 20 to 30% too narrow, by our tests."], "caution": "The crystal's structure or ground state is in some doubt; see the notes after the results.", "values": {"filled_shells": {"Sc 3d": {"electrons_per_atom": 1.6, "centre_eV": null, "lower_mark_eV": null, "upper_mark_eV": -1.0}, "Se 4p": {"electrons_per_atom": 4.7, "centre_eV": -2.22, "lower_mark_eV": -3.9, "upper_mark_eV": -0.9}}, "shares_within_0.3_eV_of_the_valence_band_top_percent": {"Se 4p": 87, "Sc 3d": 11, "the rest": 2}, "shares_within_0.3_eV_of_the_conduction_band_bottom_percent": {"Sc 3d": 87, "Se 4p": 7, "the rest": 6}, "shares_of_the_highest_filled_state_percent": {"Se 4p": 89, "Sc 3d": 9, "the rest": 2}, "shares_of_the_lowest_empty_state_percent": {"Sc 3d": 88, "Se 4p": 6, "the rest": 6}}, "structure": {"cell": {"a": 6.682, "b": 3.848, "c": 9.649, "beta": 101.9}, "sites": [["Sc", "2e", 0.1386, 0.25, 0.1449], ["Sc", "2e", 0.2685, 0.25, 0.519], ["Se", "2e", 0.5189, 0.25, 0.3305], ["Se", "2e", 0.7583, 0.25, 0.0065], ["Se", "2e", 0.9535, 0.25, 0.6562]], "relaxed_in": "r²SCAN+rVV10", "starting_structure": "a calculated one from the Alexandria database"}, "ground_state": {"method": "r²SCAN+rVV10", "program": "our DFT code", "energy_above_hull_meV_per_atom": 40, "magnetic_order": "none"}, "notes_on_the_results": {"notes": ["Part of Sc 3d lies far down, among the s bands, which pull its lower mark down to −8.3 eV, and can pull its centre too, which comes out at −2.38 eV, so neither is given as a value.", "The remaining notes are on the crystal's structure and ground state.", "The crystal lies 40 meV per atom above another structure of this formula, one from the Materials Project in space group Fddd."]}, "run_times": {"this_property": ["Our DFT code, r²SCAN+rVV10 single point with density of states (10 atoms, 84 k-points, 810-point k-mesh for the density of states): 28 s on 16 vCPUs (AMD EPYC)."]}}